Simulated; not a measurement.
{"material": "amorphous SiO₂/largely crystalline HfO₂ with an oxide layer of 75% Ge and 25% Ti", "family": "dipole layers between amorphous silica and largely crystalline hafnia", "design": {"dopant": "Ge", "codopant": "Ti", "share": 25}, "added_cations_1e14_per_cm2": {"Ge": 5.44, "Ti": 1.81}, "method": "Learned potentials made this structure. NEP89 quenched the two films, and PET-MAD relaxed them, and then, with every mass set to 25 u, melted the middle of the stack at 5000 K, held it at 3200 K for 4.5 ps, cooled it to 1400 K in 9 ps and then to 100 K, and relaxed it. r²SCAN at 500 eV (PAW, Γ point, dipole correction) then relaxed it for up to 12 steps, towards 0.12 eV/Å. Atoms tagged 0 stayed where the potentials put them, and those tagged 2 moved as one body. The undoped stacks' and crystalline oxides' values were calculated beforehand in the DFT code, with the same PAW files. A threshold shift is the vacuum step of a blank, which is the same stack with a layer of HfO₂, less this stack's.", "check_against_measurements": "This method missed its check: for six elements, differences between mean shifts were 0.32 V off, where 0.25 was allowed and predicting no change gives 0.44. That supports a large change's direction, and not its size. The other quantities are unchecked. No measured shift was compared for Ge. Measured with Ti alone, in other stacks: about +0.25 V for 1 nm of its oxide (Maeng et al., Applied Physics Letters 96, 082905, 2010).", "limits": "There is no silicon channel, gate metal or fixed charge, and the layer was put at the interface by hand. The potentials have no explicit long-range electrostatics. PET-MAD's energies favour large dipoles more than r²SCAN's do, so it probably exaggerates differences between layers. The slab's free faces can set its gap. The melt's height is fixed by an assumed volume for each oxide, which the added thickness mostly repeats.", "note": "This is one small glass. Its step scatters from glass to glass by 0.6 to 1.2 V, depending on the layer, so only the mean of many is a prediction. A state's shares are as the DFT code divides it among the atoms, and another division would give other shares.", "zero_of_the_shifts": "The blank only adds HfO₂ to HfO₂, which should shift nothing, yet its vacuum step lies 0.26 ± 0.05 V from that of the stack with no layer, for an unknown cause. So the zero of these shifts is unsure by about that much, and those from the blank were mostly more negative than the measured ones. This layer's mean shift is negative from the blank and positive from the stack with no layer, so the calculation doesn't show which way it moves a threshold.", "threshold_shift_of_all_cells_V": {"mean": -0.03, "standard_error": 0.064, "cells": 124, "mean_from_the_stack_with_no_layer": 0.237}, "left_out_of_the_mean_because": "the gap was under 0.2 eV", "r2SCAN": {"vacuum_step_hafnia_less_silica_eV": -3.293, "slab_gap_eV": 0.035, "highest_filled_state_shares": {"O": 0.95, "Si": 0.05, "Hf": 0.0, "Ti": 0.0, "Ge": 0.0}, "lowest_empty_state_shares": {"O": 0.18, "Si": 0.0, "Hf": 0.01, "Ti": 0.77, "Ge": 0.03}, "threshold_shift_V": 1.904, "largest_force_left_eV_per_angstrom": 0.09, "dopants": {"Ge": {"effective_coordination_number": 4.1, "oxygen_bond_angstrom": 1.765, "share_of_its_oxygens_on_Si": 0.58, "share_of_its_oxygens_on_Hf": 0.42}, "Ti": {"effective_coordination_number": 4.0, "oxygen_bond_angstrom": 1.867, "share_of_its_oxygens_on_Si": 0.22, "share_of_its_oxygens_on_Hf": 0.67}}, "Si_O_Si_bridges": 39, "oxygens_on_one_Si": 18, "O_O_bonds": 0}, "structure_from_the_learned_potentials": {"cell_angstrom": [10.5, 10.5, 29.0], "elements": "O O O Si O O Si Si O O O O O O Si O O Si Si O O O Si O O Si Si Si Si O O O Si Si O O O O O O O O O Si O Si O O O O O O Si Si Si O Si O Si O Si O O Si O Si Si O O O O O O O Hf O O O Hf O O O Hf O O O O Hf Hf Hf O Hf Hf Hf O Hf Hf O Hf O Hf Hf O O O Hf Hf O O O O O Hf O O O Hf O O O Hf Hf O Hf O Hf Hf O O O O O O O O O Hf O O O O O O O Ti Ge O O O O Ge Ge O O O O O O O Ti Ge O O O Ge Ge O O", "tags": "001010111011001110000110000011110101011110001100110011000111111100001100212122211211121222112121112111212212211112122212222121111112221122221212111111111111111111111111", "positions_angstrom": [[1.993, 1.491, 8.835], [4.124, 2.274, 7.438], [2.872, 8.82, 13.756], [9.264, 4.665, 5.914], [8.789, 9.802, 10.592], [5.684, 2.677, 5.407], [6.179, 9.399, 8.565], [3.889, 3.665, 12.183], [0.688, 0.1, 11.219], [8.797, 4.752, 7.468], [7.265, 9.467, 12.669], [1.307, 6.004, 9.92], [2.145, 7.383, 7.898], [10.11, 0.345, 8.59], [5.019, 4.548, 9.83], [0.988, 6.86, 13.862], [3.87, 3.411, 9.518], [0.971, 0.713, 7.828], [4.201, 2.12, 5.832], [4.209, 0.537, 5.47], [8.827, 8.846, 5.923], [3.991, 2.054, 12.533], [10.286, 9.912, 9.993], [0.707, 1.694, 6.545], [6.186, 9.282, 5.903], [2.077, 8.446, 6.665], [9.853, 7.606, 6.233], [4.667, 9.713, 6.291], [7.573, 3.621, 14.058], [7.437, 5.027, 14.837], [6.318, 2.58, 14.303], [6.419, 4.527, 9.021], [0.854, 7.152, 8.863], [0.002, 0.819, 12.498], [7.365, 2.613, 7.537], [5.239, 4.146, 11.414], [4.688, 10.034, 7.879], [4.797, 0.086, 14.421], [2.833, 6.835, 12.046], [9.726, 2.056, 11.845], [2.426, 0.184, 15.56], [10.065, 7.369, 7.86], [2.804, 2.816, 5.259], [7.881, 3.848, 8.455], [6.162, 9.804, 10.169], [10.402, 2.342, 14.921], [1.689, 9.894, 7.27], [1.978, 3.761, 7.536], [9.681, 10.167, 13.319], [8.648, 3.393, 9.792], [3.549, 8.567, 5.99], [7.71, 10.076, 7.927], [3.541, 9.672, 14.949], [2.669, 5.786, 10.797], [2.926, 2.761, 8.405], [8.186, 3.61, 5.241], [1.425, 3.113, 6.151], [6.244, 7.832, 8.391], [8.379, 9.386, 13.855], [0.543, 8.492, 9.805], [7.337, 10.204, 11.177], [8.877, 2.76, 14.545], [7.757, 3.904, 12.47], [2.532, 7.249, 13.563], [9.304, 6.249, 5.497], [7.235, 2.443, 5.915], [7.643, 9.903, 6.316], [7.726, 0.898, 5.624], [7.143, 1.322, 11.388], [4.044, 5.876, 9.908], [0.268, 4.088, 5.58], [0.856, 7.983, 5.682], [8.376, 4.852, 23.707], [9.571, 8.391, 20.03], [1.831, 3.099, 23.331], [9.851, 3.131, 18.157], [8.373, 1.352, 23.703], [0.36, 10.1, 21.946], [9.746, 8.349, 22.232], [1.718, 1.365, 19.914], [4.078, 8.691, 16.13], [0.358, 3.101, 21.944], [5.682, 8.165, 18.641], [7.054, 8.368, 20.102], [9.161, 4.889, 20.089], [3.083, 10.107, 21.748], [4.311, 8.621, 19.985], [1.832, 10.1, 23.333], [1.832, 6.598, 23.327], [7.083, 6.6, 23.335], [10.078, 1.247, 16.165], [2.958, 2.992, 19.613], [4.498, 8.352, 22.229], [2.831, 10.094, 19.63], [3.126, 8.352, 23.699], [8.045, 10.045, 19.697], [8.265, 6.672, 19.628], [9.202, 10.258, 17.941], [7.079, 3.099, 23.332], [0.413, 8.45, 16.185], [8.382, 3.052, 19.638], [0.576, 4.601, 17.313], [0.683, 1.351, 23.759], [6.311, 6.299, 19.292], [3.126, 4.849, 23.697], [9.746, 1.35, 22.232], [0.278, 1.273, 18.415], [5.935, 8.354, 23.759], [5.608, 3.099, 21.941], [8.791, 7.852, 14.346], [6.482, 3.401, 19.212], [9.563, 1.307, 20.059], [5.738, 1.463, 18.57], [3.085, 6.602, 21.743], [4.018, 6.75, 17.992], [5.611, 6.602, 21.945], [4.493, 1.349, 22.232], [0.685, 4.853, 23.757], [8.691, 7.392, 17.786], [8.334, 10.1, 21.748], [7.081, 10.1, 23.331], [9.744, 4.85, 22.232], [8.376, 8.35, 23.705], [5.446, 4.798, 18.28], [0.685, 8.347, 23.758], [2.54, 6.372, 19.503], [0.175, 8.372, 18.191], [4.311, 1.307, 20.136], [3.891, 4.27, 13.678], [1.874, 2.357, 17.579], [7.108, 1.264, 20.021], [8.333, 6.6, 21.749], [0.36, 6.599, 21.938], [5.934, 4.85, 23.756], [4.326, 3.012, 18.056], [1.648, 4.482, 19.282], [4.497, 4.85, 22.227], [5.932, 1.349, 23.758], [3.079, 3.096, 21.744], [3.125, 1.352, 23.707], [4.11, 4.857, 19.979], [8.33, 3.104, 21.747], [1.809, 8.257, 19.672], [5.612, 10.101, 21.939], [3.464, 4.381, 15.42], [3.014, 1.345, 16.717], [7.535, 4.947, 17.555], [4.956, 5.08, 16.228], [9.807, 5.83, 15.991], [2.552, 4.307, 11.51], [8.419, 0.599, 16.499], [4.808, 1.784, 14.054], [3.472, 6.495, 14.742], [7.816, 10.124, 15.212], [6.212, 7.277, 16.603], [3.834, 2.427, 15.507], [0.825, 6.476, 18.245], [0.756, 3.549, 15.498], [3.946, 0.39, 17.858], [7.843, 6.099, 16.319], [10.321, 7.288, 15.08], [2.389, 5.045, 16.656], [1.351, 10.092, 18.136], [0.75, 1.59, 13.741], [4.488, 6.954, 16.176], [8.227, 2.687, 11.318], [6.445, 9.987, 18.277], [7.314, 1.74, 17.168]]}, "structure_after_r2SCAN": {"cell_angstrom": [10.5, 10.5, 29.0], "elements": "O O O Si O O Si Si O O O O O O Si O O Si Si O O O Si O O Si Si Si Si O O O Si Si O O O O O O O O O Si O Si O O O O O O Si Si Si O Si O Si O Si O O Si O Si Si O O O O O O O Hf O O O Hf O O O Hf O O O O Hf Hf Hf O Hf Hf Hf O Hf Hf O Hf O Hf Hf O O O Hf Hf O O O O O Hf O O O Hf O O O Hf Hf O Hf O Hf Hf O O O O O O O O O Hf O O O O O O O Ti Ge O O O O Ge Ge O O O O O O O Ti Ge O O O Ge Ge O O", "tags": "001010111011001110000110000011110101011110001100110011000111111100001100212122211211121222112121112111212212211112122212222121111112221122221212111111111111111111111111", "positions_angstrom": [[1.993, 1.491, 8.835], [4.124, 2.274, 7.438], [3.032, 9.014, 13.611], [9.264, 4.665, 5.914], [8.816, 9.88, 10.634], [5.684, 2.677, 5.407], [6.183, 9.402, 8.592], [3.98, 3.792, 12.121], [0.726, 0.137, 11.194], [8.797, 4.752, 7.468], [7.297, 9.58, 12.687], [1.306, 6.018, 9.928], [2.145, 7.383, 7.898], [10.11, 0.345, 8.59], [5.029, 4.593, 9.743], [1.107, 7.116, 13.751], [3.871, 3.425, 9.523], [0.971, 0.713, 7.828], [4.201, 2.12, 5.832], [4.209, 0.537, 5.47], [8.827, 8.846, 5.923], [4.082, 2.189, 12.489], [10.296, 9.927, 9.99], [0.707, 1.694, 6.545], [6.186, 9.282, 5.903], [2.077, 8.446, 6.665], [9.853, 7.606, 6.233], [4.667, 9.713, 6.291], [7.698, 3.808, 13.992], [7.589, 5.222, 14.772], [6.457, 2.77, 14.296], [6.428, 4.547, 8.956], [0.854, 7.152, 8.863], [0.085, 0.948, 12.433], [7.365, 2.613, 7.537], [5.312, 4.256, 11.329], [4.688, 10.034, 7.879], [4.954, 0.28, 14.347], [2.927, 6.97, 11.931], [9.823, 2.186, 11.774], [2.55, 0.372, 15.42], [10.065, 7.369, 7.86], [2.804, 2.816, 5.259], [7.881, 3.848, 8.455], [6.187, 9.974, 10.162], [10.552, 2.566, 14.791], [1.689, 9.894, 7.27], [1.978, 3.761, 7.536], [9.738, 10.367, 13.328], [8.677, 3.431, 9.77], [3.549, 8.567, 5.99], [7.71, 10.076, 7.927], [3.678, 9.87, 14.812], [2.71, 5.862, 10.737], [2.926, 2.761, 8.405], [8.186, 3.61, 5.241], [1.425, 3.113, 6.151], [6.241, 7.848, 8.523], [8.431, 9.589, 13.838], [0.525, 8.491, 9.816], [7.356, 10.305, 11.18], [9.006, 2.949, 14.467], [7.848, 4.055, 12.405], [2.666, 7.447, 13.43], [9.304, 6.249, 5.497], [7.235, 2.443, 5.915], [7.643, 9.903, 6.316], [7.726, 0.898, 5.624], [7.213, 1.42, 11.496], [4.043, 5.906, 9.798], [0.268, 4.088, 5.58], [0.856, 7.983, 5.682], [8.509, 5.145, 23.569], [9.699, 8.675, 19.906], [1.965, 3.392, 23.193], [10.01, 3.411, 18.035], [8.506, 1.646, 23.565], [0.493, 10.394, 21.808], [9.88, 8.643, 22.094], [1.852, 1.65, 19.789], [4.198, 8.896, 16.009], [0.491, 3.395, 21.806], [5.809, 8.46, 18.485], [7.187, 8.657, 19.948], [9.285, 5.174, 19.962], [3.216, 10.4, 21.61], [4.454, 8.925, 19.844], [1.965, 10.393, 23.195], [1.966, 6.892, 23.189], [7.216, 6.893, 23.197], [10.24, 1.493, 16.061], [3.092, 3.281, 19.473], [4.631, 8.645, 22.092], [2.956, 10.373, 19.496], [3.26, 8.645, 23.561], [8.168, 10.344, 19.566], [8.383, 6.955, 19.476], [9.342, 10.527, 17.827], [7.212, 3.392, 23.194], [0.585, 8.703, 16.072], [8.518, 3.335, 19.479], [0.716, 4.872, 17.155], [0.816, 1.644, 23.621], [6.424, 6.604, 19.174], [3.26, 5.142, 23.56], [9.879, 1.643, 22.094], [0.416, 1.555, 18.287], [6.068, 8.647, 23.622], [5.741, 3.392, 21.804], [8.872, 8.069, 14.359], [6.616, 3.694, 19.1], [9.689, 1.59, 19.929], [5.869, 1.758, 18.462], [3.218, 6.895, 21.606], [4.15, 7.024, 17.865], [5.744, 6.895, 21.807], [4.627, 1.642, 22.094], [0.818, 5.146, 23.619], [8.846, 7.686, 17.658], [8.467, 10.394, 21.61], [7.214, 10.393, 23.194], [9.877, 5.144, 22.094], [8.51, 8.643, 23.567], [5.586, 5.082, 18.16], [0.818, 8.641, 23.62], [2.67, 6.642, 19.338], [0.314, 8.642, 18.062], [4.446, 1.604, 20.01], [4.087, 4.414, 13.612], [2.025, 2.599, 17.436], [7.227, 1.559, 19.925], [8.466, 6.893, 21.611], [0.494, 6.893, 21.8], [6.067, 5.143, 23.618], [4.471, 3.31, 17.943], [1.771, 4.746, 19.168], [4.63, 5.143, 22.09], [6.065, 1.643, 23.62], [3.212, 3.389, 21.607], [3.258, 1.645, 23.57], [4.239, 5.142, 19.854], [8.463, 3.397, 21.61], [1.946, 8.527, 19.542], [5.746, 10.394, 21.801], [3.592, 4.584, 15.327], [3.12, 1.537, 16.572], [7.703, 5.272, 17.479], [5.099, 5.337, 16.123], [9.964, 6.086, 15.876], [2.609, 4.426, 11.534], [8.571, 0.888, 16.392], [4.958, 1.978, 13.979], [3.599, 6.694, 14.608], [7.889, 10.364, 15.19], [6.354, 7.53, 16.474], [4.005, 2.613, 15.437], [0.961, 6.746, 18.116], [0.899, 3.789, 15.354], [4.074, 0.646, 17.749], [7.985, 6.375, 16.179], [10.465, 7.552, 14.975], [2.534, 5.31, 16.589], [1.484, 10.369, 18.017], [0.871, 1.763, 13.633], [4.62, 7.17, 16.039], [8.286, 2.775, 11.31], [6.575, 10.296, 18.16], [7.534, 2.054, 17.14]]}, "run_times": ["melt and quench of 2 cells with the learned potential PET-MAD, 64 runs (168 atoms): 2,478 to 6,967 s each on 4 vCPUs (AMD EPYC, Intel Xeon).", "r²SCAN relaxation, 127 runs (168 atoms): 91 to 1,007 s each on 16 vCPUs (AMD EPYC, Intel Xeon).", "HSE06 single point, 4 runs (168 atoms): 656 to 1,028 s each on 16 vCPUs (AMD EPYC, Intel Xeon)."]}